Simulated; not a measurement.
{"formula": "Sr2AgOsO6", "space_group": "P-1", "property": "relaxed structure and formation energy", "method": {"name": "r²SCAN", "program": "dft", "known_error": "On oxides and halides in our tests, it missed measured formation enthalpies by 0.07 eV per atom and volumes by 1% on average. Its competing phases and elements may have used any of our builds. Put on one zero, their energies agreed within 0.13 meV per atom in nine of ten, but about one magnetic run in fifty ended in another state."}, "notes": ["The values with spin–orbit coupling rest on a further run, with no atom moved and the spins started along c. All the others leave it out.", "The hull is built from a list of measured and predicted phases of these elements, in the same method. Most of those were relaxed by a learned potential and then loosely by DFT, which in a few left the potential's cell as it was.", "In our tests the cohesive energies of 22 transition metals missed by 0.4 eV per atom on average, and a compound carries its elements' errors in proportion.", "The states at the Fermi level are averaged over about 0.1 eV.", "A label such as Sr1 counts that element's sites, in the structure's order.", "Our list of phases has no other structure of this formula, so none was compared.", "Without a U, r²SCAN can turn an insulating oxide or halide with moments into a metal.", "The magnetic orders were compared without spin–orbit coupling, which is strong on Os, and can change which is lowest.", "r²SCAN can give a metal moments that are too large, or that the real one lacks, and can choose the wrong order."], "caution": "Some of these results are doubtful; see the notes after them.", "values": {"formation_energy_eV_per_atom": -1.857, "energy_above_hull_meV_per_atom": 25, "cohesive_energy_eV_per_atom": 5.02, "band_gap_eV": 0.0, "states_at_fermi_level_per_eV_per_atom": 0.33, "unenhanced_sommerfeld_coefficient_mJ_per_K2_per_mol_of_atoms": 0.79, "density_g_per_cm3": 6.87, "volume_Å3_per_atom": 13.77, "magnetic_order": "ferromagnetic", "kind_of_order_is_decided_in_this_method": true, "net_moment_μB_per_formula_unit": 1.0, "formation_energy_with_spin_orbit_eV_per_atom": -1.86, "band_gap_with_spin_orbit_eV": 0.0, "states_at_fermi_level_with_spin_orbit_per_eV_per_atom": 0.35, "dimensions_of_bonding": 3, "is_polar": false, "nearest_neighbours_Å": {"Os–O": 1.86, "Ag–O": 2.22, "Sr–O": 2.49}, "neighbours": {"Ag": "6 O at 2.22 to 2.52 Å [AgO₆ octahedron, uneven bonds, angles 76 to 106°]", "Sr1": "8 O at 2.49 to 3.00 Å [2 more O at 3.37 to 3.40 Å]", "Sr2": "9 O at 2.49 to 3.05 Å [2 more O at 3.52 to 3.56 Å]", "Os1": "6 O (2 at 1.86 and 4 at 1.88 Å) [OsO₆ octahedron]", "Os2": "6 O (2 at 1.88, 2 at 1.90 and 2 at 1.96 Å) [OsO₆ octahedron]", "O1 and O2": "1 Os at 1.88 to 1.90 Å, 1 Ag at 2.41 to 2.44 Å and 3 Sr at 2.49 to 2.97 Å", "O3": "1 Os at 1.88 Å, 1 Ag at 2.22 Å (Os–O–Ag 148°) and 2 Sr at 2.52 and 2.60 Å", "O4": "1 Os at 1.88 Å, 1 Ag at 2.28 Å and 3 Sr (1 at 2.52, 1 at 2.55 and 1 at 3.05 Å)", "O5": "1 Os at 1.86 Å, 1 Ag at 2.42 Å and 2 Sr at 2.49 and 2.82 Å", "O6": "1 Os at 1.96 Å, 1 Ag at 2.52 Å and 4 Sr at 2.59 to 3.00 Å"}, "shortest_distances_of_other_pairs_Å": {"Sr–Os": 3.37, "Ag–Sr": 3.38, "Sr–Sr": 3.63, "Ag–Os": 3.95}, "lowest_mixture_of_other_formulas": [{"formula": "Sr2OsO6", "space_group": "P-3", "share_of_atoms": 0.9, "formation_energy_eV_per_atom": -2.091, "structure_is_by_analogy": true}, {"formula": "Ag", "share_of_atoms": 0.1}], "energy_above_that_mixture_meV_per_atom": 25}, "structure": {"cell": {"a": 5.569, "b": 5.853, "c": 10.002, "alpha": 75.43, "beta": 75.6, "gamma": 62.01}, "sites": [["Ag", "2i", 0.2487, 0.2847, 0.2292], ["Sr", "2i", 0.1396, 0.1271, 0.5935], ["Sr", "2i", 0.4125, 0.3363, 0.8506], ["Os", "1a", 0, 0, 0], ["Os", "1h", 0.5, 0.5, 0.5], ["O", "2i", 0.0087, 0.76, 0.1658], ["O", "2i", 0.186, 0.6669, 0.6295], ["O", "2i", 0.2062, 0.1169, 0.0648], ["O", "2i", 0.2844, 0.4429, 0.4058], ["O", "2i", 0.3266, 0.7493, 0.9214], ["O", "2i", 0.4215, 0.844, 0.3831]], "relaxed_in": "r²SCAN", "before_relaxation": {"source": "a calculated one from the Alexandria database", "space_group": "R3", "cell": {"a": 5.973, "c": 14.109}, "sites": [["Ag", "3a", 0, 0, 0], ["Sr", "3a", 0, 0, 0.248], ["Sr", "3a", 0, 0, 0.749], ["Os", "3a", 0, 0, 0.4804], ["O", "9b", 0.037, 0.4348, 0.2172], ["O", "9b", 0.0997, 0.7079, 0.0618]]}}, "notes_on_the_results": {"notes": ["DFT reaches this structure both by itself and after a learned potential has taken the relaxation's first steps. No distortion of lower symmetry was looked for, except any that an order of spins or orbitals brings, so the crystal may be unstable against one.", "The crystal's relaxation began in space group R3 with 10 atoms in the primitive cell, and didn't keep that symmetry.", "Through its 6 O, Ag shares faces with 2 Sr, edges with 5 Sr, and corners with 1 Sr and 6 Os. Through its 8 O, Sr1 shares faces with 1 Ag, 2 Sr and 1 Os, edges with 2 Ag, 3 Sr and 2 Os, and corners with 1 Ag, 6 Sr and 1 Os. Through its 9 O, Sr2 shares faces with 1 Ag, 1 Sr and 2 Os, edges with 3 Ag, 3 Sr and 1 Os, and corners with 6 Sr and 1 Os. Through its 6 O, Os1 shares faces with 2 Sr, edges with 2 Sr, and corners with 6 Ag and 4 Sr. Through its 6 O, Os2 shares faces with 4 Sr, edges with 4 Sr, and corners with 6 Ag.", "The formation energy is relative to fcc Ag, fcc Sr (ferromagnetic in r²SCAN, unlike the real metal; the moments lower that metal by about 8 meV per Sr atom), hcp Os and O₂ molecules."]}, "run_times": {"relaxation_and_ground_state": ["The learned potential PET-MAD, first guess at the structure, which DFT may not use (10 atoms): 12 s on 4 vCPUs (Intel Xeon).", "r²SCAN single point, 7 runs (10 atoms): from 9 s (6×6×6 k-mesh, light settings) to 30 s (256 k-points, spin-polarised, light settings) on 4 vCPUs (Intel Xeon), summing to 1.8 min.", "r²SCAN single point, 13 runs (spin-polarised): from 10 s (10 atoms, 5×5×5 k-mesh, light settings) to 8.5 min (40 atoms, 256 k-points) on 16 vCPUs (Intel Xeon), summing to 20 min.", "r²SCAN relaxation, 15 runs: from 13 s (10 atoms, 7×7×7 k-mesh, spin-polarised, 3 steps) to 12 min (40 atoms, 84 k-points, spin-polarised, 15 steps) on 16 vCPUs (Intel Xeon), summing to 58 min.", "r²SCAN single point with band energies, 3 runs (20 atoms, 360 k-points, spin-polarised): from 81 s (bands at 15 k-points) to 2.9 min (bands at 430 k-points) on 16 vCPUs (Intel Xeon), summing to 6.2 min.", "r²SCAN single point with density of states (20 atoms, 80 k-points, 640-point k-mesh for the density of states, spin-polarised): 41 s on 16 vCPUs (Intel Xeon).", "r²SCAN+SOC single point with density of states (20 atoms, 80 k-points, 640-point k-mesh for the density of states): 6.8 min on 16 vCPUs (Intel Xeon).", "Together these used 25 vCPU-hours."]}}